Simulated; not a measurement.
{"series": "On the (10-14) face of a dichloride of the CdCl₂ type, HI hands one I to a metal atom, and leaves with one of the surface's halogen atoms", "what_changes": "the compound", "about": "These values are gathered from the members' own records, and the series may have further members that aren't given here. A pair of members is compared in the methods that have both. The methods disagree on it if two put it in opposite orders, each by more than any stated margin, and it's otherwise too close to tell if one is within that margin. Signs are counted likewise. A percentage is null where the mean size is within the margin. Agreement between methods doesn't show that they're right.", "quantities": [{"quantity": "the adsorption energy, in eV", "methods_and_checks": ["A model of a step in thermal atomic layer etching. Materials and reagents are varied systematically, so this pair needn't be a known or workable etch. A star marks what is bound to the surface. Each gas is the one written molecule, though some would condense or form dimers, as those of Al and Ga do strongly. Plane-wave PAW DFT on slabs in the DFT code, with no zero-point terms. A learned potential proposed the structures, r²SCAN+rVV10 converged them, and any other method is a single point on those. This sort missed our check against the temperatures at which chlorosilanes begin to exchange Cl for F on fluoride powders, which tests only an order. Over 14 cases, the path's highest point over the free reagent in r²SCAN+rVV10 put 16 of 22 like pairs (73%) in the measured order, where the mark was 75% and chance gives 50%. No other reagent or sort of surface was tested. Si(CH₃)₄, which doesn't react, lay above SiCl₄ on 5 of the 5 fluorides that have both values, where the mark was 5 of 6. No single step's measured barrier was found. RPBE has no dispersion term, so can put a state that dispersion binds, as it does a large adsorbed molecule, far too high. The methods' agreement is therefore also counted without it. A search with twice the effort and another seed led DFT to a highest saddle or a product over 0.1 eV lower in 8 of 28 repeated cases (by up to 1.19 eV), and to another sort of outcome in 3. On bare oxides alone, it found a lower one in 4 of 7. "], "members": [{"member": "MgCl₂", "note": "Cl* + HI → I* + HCl. Its own record lists a doubt.", "r²SCAN+rVV10": -0.33, "HSE06-D3(BJ)": -0.39, "rev-vdW-DF2": -0.27, "RPBE": 0.03, "ωB97M-V": -0.36}, {"member": "NiCl₂", "note": "Cl* + HI → I* + HCl. Its own record lists a doubt.", "r²SCAN+rVV10": -0.43, "HSE06-D3(BJ)": -0.44, "rev-vdW-DF2": -0.39, "RPBE": 0.02}], "agreement": {"margin": 0.03, "all methods but RPBE": {"on_each_member's_sign": {"agree": 2, "disagree": 0}, "on_each_pair's_order": {"agree": 1, "disagree": 0}}, "all methods": {"on_each_member's_sign": {"agree": 0, "disagree": 0, "too_close_to_tell": 2}, "on_each_pair's_order": {"agree": 0, "disagree": 0, "too_close_to_tell": 1}}, "HSE06-D3(BJ) against r²SCAN+rVV10": {"on_each_member's_sign": {"agree": 2, "disagree": 0}, "on_each_pair's_order": {"agree": 1, "disagree": 0}, "mean_difference": -0.035, "mean_absolute_difference_as_percent_of_the_mean_size": 9.2, "mean_absolute_difference_in_changes_between_members_as_percent_of_their_mean_size": 50.0}, "rev-vdW-DF2 against r²SCAN+rVV10": {"on_each_member's_sign": {"agree": 2, "disagree": 0}, "on_each_pair's_order": {"agree": 1, "disagree": 0}, "mean_difference": 0.05, "mean_absolute_difference_as_percent_of_the_mean_size": 13.2, "mean_absolute_difference_in_changes_between_members_as_percent_of_their_mean_size": 20.0}, "RPBE against r²SCAN+rVV10": {"on_each_member's_sign": {"agree": 0, "disagree": 0, "too_close_to_tell": 2}, "on_each_pair's_order": {"agree": 0, "disagree": 0, "too_close_to_tell": 1}, "mean_difference": 0.405, "mean_absolute_difference_as_percent_of_the_mean_size": 106.6, "mean_absolute_difference_in_changes_between_members_as_percent_of_their_mean_size": 90.0}}}, {"quantity": "the reaction energy, in eV", "methods_and_checks": ["A model of a step in thermal atomic layer etching. Materials and reagents are varied systematically, so this pair needn't be a known or workable etch. A star marks what is bound to the surface. Each gas is the one written molecule, though some would condense or form dimers, as those of Al and Ga do strongly. Plane-wave PAW DFT on slabs in the DFT code, with no zero-point terms. A learned potential proposed the structures, r²SCAN+rVV10 converged them, and any other method is a single point on those. This sort missed our check against the temperatures at which chlorosilanes begin to exchange Cl for F on fluoride powders, which tests only an order. Over 14 cases, the path's highest point over the free reagent in r²SCAN+rVV10 put 16 of 22 like pairs (73%) in the measured order, where the mark was 75% and chance gives 50%. No other reagent or sort of surface was tested. Si(CH₃)₄, which doesn't react, lay above SiCl₄ on 5 of the 5 fluorides that have both values, where the mark was 5 of 6. No single step's measured barrier was found. RPBE has no dispersion term, so can put a state that dispersion binds, as it does a large adsorbed molecule, far too high. The methods' agreement is therefore also counted without it. A search with twice the effort and another seed led DFT to a highest saddle or a product over 0.1 eV lower in 8 of 28 repeated cases (by up to 1.19 eV), and to another sort of outcome in 3. On bare oxides alone, it found a lower one in 4 of 7. "], "members": [{"member": "MgCl₂", "note": "Cl* + HI → I* + HCl. Its own record lists a doubt.", "r²SCAN+rVV10": 0.12, "HSE06-D3(BJ)": -0.03, "rev-vdW-DF2": 0.15, "RPBE": 0.24, "ωB97M-V": 0.09}, {"member": "NiCl₂", "note": "Cl* + HI → I* + HCl. The surface after is in the lowest form that was found with the ligand on that atom, and not the path's own. Its own record lists a doubt.", "r²SCAN+rVV10": -0.16, "rev-vdW-DF2": -0.26, "RPBE": -0.11, "HSE06-D3(BJ)": -0.27, "ωB97M-V": -0.13}], "agreement": {"margin": 0.03, "all methods but RPBE": {"on_each_member's_sign": {"agree": 1, "disagree": 0, "too_close_to_tell": 1}, "on_each_pair's_order": {"agree": 1, "disagree": 0}}, "all methods": {"on_each_member's_sign": {"agree": 1, "disagree": 0, "too_close_to_tell": 1}, "on_each_pair's_order": {"agree": 1, "disagree": 0}}, "HSE06-D3(BJ) against r²SCAN+rVV10": {"on_each_member's_sign": {"agree": 1, "disagree": 0, "too_close_to_tell": 1}, "on_each_pair's_order": {"agree": 1, "disagree": 0}, "mean_difference": -0.13, "mean_absolute_difference_as_percent_of_the_mean_size": 92.9, "mean_absolute_difference_in_changes_between_members_as_percent_of_their_mean_size": 14.3}, "rev-vdW-DF2 against r²SCAN+rVV10": {"on_each_member's_sign": {"agree": 2, "disagree": 0}, "on_each_pair's_order": {"agree": 1, "disagree": 0}, "mean_difference": -0.035, "mean_absolute_difference_as_percent_of_the_mean_size": 46.4, "mean_absolute_difference_in_changes_between_members_as_percent_of_their_mean_size": 46.4}, "ωB97M-V against r²SCAN+rVV10": {"on_each_member's_sign": {"agree": 2, "disagree": 0}, "on_each_pair's_order": {"agree": 1, "disagree": 0}, "mean_difference": 0.0, "mean_absolute_difference_as_percent_of_the_mean_size": 21.4, "mean_absolute_difference_in_changes_between_members_as_percent_of_their_mean_size": 21.4}, "RPBE against r²SCAN+rVV10": {"on_each_member's_sign": {"agree": 2, "disagree": 0}, "on_each_pair's_order": {"agree": 1, "disagree": 0}, "mean_difference": 0.085, "mean_absolute_difference_as_percent_of_the_mean_size": 60.7, "mean_absolute_difference_in_changes_between_members_as_percent_of_their_mean_size": 25.0}}}]}